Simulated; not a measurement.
{"formula": "Zr2TiAu", "space_group": "Ama2", "property": "magnetic moments under pressure", "method": {"name": "r²SCAN, from cells of slightly less and more volume with the shape and atoms relaxed, at 0 K", "program": "dft", "known_error": "In our tests of r²SCAN on three strongly magnetic metals, the net moment's fall with pressure was within 12% of the measured one in two of them, but three times too small in YFe₂, and in 29 crystals whose d ln m/d ln V was 1 or more, another meta-GGA found no magnetic order in half, and typically differed by a factor of two in the rest."}, "notes": ["The values leave out spin–orbit coupling.", "The remaining notes are on the crystal's structure and ground state.", "r²SCAN can give a metal moments that are too large, or that the real one lacks, and can choose the wrong order."], "values": {"log_moment_slope_with_log_volume": 3.59, "hydrostatic_bulk_modulus_GPa": 126}, "structure": {"cell": {"a": 5.393, "b": 7.634, "c": 7.588}, "sites": [["Zr", "4a", 0, 0, 0], ["Zr", "4b", 0.25, 0.1254, 0.3874], ["Ti", "4b", 0.25, 0.3771, 0.1354], ["Au", "4b", 0.25, 0.2519, 0.7573]], "relaxed_in": "r²SCAN", "starting_structure": "a calculated one from the Open Quantum Materials Database"}, "ground_state": {"method": "r²SCAN", "program": "dft", "energy_above_hull_meV_per_atom": 28, "magnetic_order": "antiferromagnetic"}, "notes_on_the_results": {"notes": ["With 2% less and more volume (steps of 0.02 in ln V), and the shape and atoms relaxed, in the same magnetic order, the pressure changes by +2.62 and −2.41 GPa, which is a bulk modulus of 126 GPa. Each 1% of volume changes a by 0.32%, b by 0.36% and c by 0.32%.", "The integral of the spin density's size, which is 0.25 μB per atom, changes by −7.25% when squeezed and by +7.11% when stretched, so d ln m/d ln V is 3.59."]}, "run_times": {"this_property": ["r²SCAN relaxation in a fixed cell, 6 runs (16 atoms, 280 k-points, spin-polarised): from 68 s (1 step) to 2.2 min (3 steps) on 16 vCPUs (AMD EPYC), summing to 10 min."]}}